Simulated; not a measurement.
{"formula": "Ra2US6", "space_group": "P4_2/nmc", "property": "band gap", "method": {"name": "HSE06, without phonons or spin–orbit coupling", "program": "dft", "known_error": "We have no test on such magnets, and in our tests on four magnetic dioxides of actinides HSE06 missed the measured gap by 0.3 eV on average."}, "notes": ["The least direct gap is taken within one spin.", "Spin–orbit coupling, which is left out, splits a partly filled f shell, and may change this gap markedly.", "The remaining notes are on the crystal's structure and ground state.", "Nearly all the compounds of Ra from which the hull is built are copies of like elements' compounds, so a missing competing phase is likelier than usual.", "A partly filled 5f shell has several states in r²SCAN, and a calculation can end in one that is up to 0.1 eV per atom above the lowest, with another gap and another ranking of the magnetic orders.", "The ground state's moments on uranium are the spins alone, without the orbital moments that spin–orbit coupling brings. The real moments on uranium, and their order, may be quite different, or they may vanish.", "r²SCAN puts the filled 5f levels of uranium too high and the empty ones too low, so the real gap may be much wider than r²SCAN's.", "r²SCAN+rVV10 can choose the wrong magnetic order, or give one to a crystal that really has none."], "caution": "The crystal's structure or ground state is in some doubt; see the notes after the results.", "values": {"band_gap_eV": 2.06, "gap_type": "indirect", "valence_top_at": "Γ", "conduction_bottom_at": "X", "least_direct_gap_eV": 2.22, "least_direct_gap_at": "R", "band_gap_with_spin_orbit_eV": null}, "structure": {"origin_choice": 2, "cell": {"a": 5.53, "c": 15.978}, "sites": [["Ra", "4c", 0.75, 0.25, 0.1163], ["U", "2a", 0.75, 0.25, 0.75], ["S", "4d", 0.25, 0.25, 0.2299], ["S", "8g", 0.25, 0.5623, 0.4143]], "relaxed_in": "r²SCAN+rVV10", "starting_structure": "a guess, made by putting other elements into another crystal's structure, with its cell estimated from like compounds, by learned potentials and a fit to DFT's volumes"}, "ground_state": {"method": "r²SCAN+rVV10", "program": "dft", "energy_above_hull_meV_per_atom": 0, "band_gap_eV": 0.5, "band_gap_with_spin_orbit_eV": 0.39, "magnetic_order": "ferromagnetic", "kind_of_order_is_decided_in_this_method": false}, "notes_on_the_results": {"notes": ["Both edges belong to the majority spin.", "HSE06 with spin–orbit coupling isn't set up here for magnets. The change that the coupling makes in r²SCAN+rVV10 would leave a gap of 1.94 eV, but what it does to this partly filled shell there needn't hold in HSE06.", "The remaining notes are on the crystal's structure and ground state.", "The magnetic order is undecided, since the lowest states are too close to rank with confidence.", "A distortion to a lower symmetry strains the crystal by up to 0.6% and shifts atoms by up to 0.02 Å, which is averaged out in the structure that is given."]}, "run_times": {"this_property": ["HSE06 single point with band energies, 2 runs (18 atoms, 12 k-points, bands at 9 k-points, spin-polarised): 14 to 26 min each on 32 vCPUs (Intel Xeon).", "PBEsol+U single point, 2 runs (18 atoms, 9 k-points, spin-polarised): 23 to 24 s each on 4 vCPUs (Intel Xeon).", "PBEsol+U search for the lowest filling of the orbitals (18 atoms, 9 k-points, spin-polarised, light settings): 4.6 min on 4 vCPUs (Intel Xeon).", "Together these used 22 vCPU-hours."]}}